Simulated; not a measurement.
{"formula": "Ag5Au4Zn4", "space_group": "I4/m", "property": "plasma frequency and Fermi velocity", "method": {"name": "r²SCAN", "program": "The DFT code and BoltzTraP2 26.3.1", "known_error": "In our tests on 28 metals, its plasma frequencies missed the measured ones by 13% in the median and were mostly too high, most of all in the magnets Fe and FeSn, at 1.7 and 2.6 times the measured."}, "notes": ["BoltzTraP2 interpolated the bands from 1076 irreducible k-points. The sums over the Fermi surface are at 300 K, without spin–orbit coupling. The plasma frequency is Drude's, unscreened. All electrons are taken to have one mean free path λ, which isn't calculated. Correlations that make electrons heavier are left out."], "values": {"plasma_frequency_eV": 6.91, "rms_fermi_velocity_1e5_m_per_s": 10.9, "resistivity_times_mean_free_path_1e-16_ohm_m2": 11.7, "lowest_plasma_frequency_eV": 6.89, "highest_plasma_frequency_eV": 6.93, "resistivity_times_mean_free_path_along_best_axis_1e-16_ohm_m2": 11.6, "resistivity_times_mean_free_path_along_worst_axis_1e-16_ohm_m2": 11.7}, "structure": {"cell": {"a": 10.194, "c": 4.084}, "sites": [["Ag", "2a", 0, 0, 0], ["Ag", "8h", 0.3116, 0.4465, 0], ["Au", "8h", 0.0916, 0.6226, 0], ["Zn", "8h", 0.142, 0.2359, 0]], "relaxed_in": "r²SCAN", "starting_structure": "a calculated one from the Alexandria database"}, "ground_state": {"method": "r²SCAN", "program": "dft", "energy_above_hull_meV_per_atom": 55, "magnetic_order": "none"}, "notes_on_the_results": {"notes": ["The plasma frequency is 6.93 eV in the ab plane and 6.89 along c, with a root mean square of 6.91. On their own k-mesh, these sums have 0.25 states per eV and atom at the Fermi level.", "The resistivity times λ is 11.7 × 10⁻¹⁶ Ω m² in the ab plane and 11.6 along c, with a harmonic mean of 11.7."]}, "run_times": {"this_property": ["r²SCAN single point with band energies, 8 runs (13 atoms, 320 k-points): from 10 s (bands at 56 k-points) to 40 s (bands at 320 k-points) on 16 vCPUs (Intel Xeon), summing to 3.7 min.", "BoltzTraP2, band interpolation and Boltzmann transport, 4 runs (13 atoms, 9 bands): from 18 s (143 irreducible k-points) to 23 s (56 irreducible k-points) on 4 vCPUs (Intel Xeon), summing to 81 s.", "Together these used 64 vCPU-minutes."]}}